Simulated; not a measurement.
{"formula": "ZrW2O8", "space_group": "P-3m1", "property": "Seebeck coefficient against doping and temperature", "of": {"carriers": "holes"}, "method": {"name": "Boltzmann equation at a constant relaxation time, on r²SCAN's bands with spin–orbit coupling and without rVV10", "program": "The DFT code and BoltzTraP2 26.3.1", "known_error": "In our only tests with gaps over 1 eV in r²SCAN, on three oxides and TiCoSb, whose gaps reach 2.2 eV, it fell short of all 14 measured coefficients, typically by a third."}, "notes": ["BoltzTraP2 interpolated the bands from 91 k-points that symmetry leaves distinct, and misses further points near the edges by about 1 meV.", "Each mass is that of one parabolic band with as many holes and the same conductivity or Seebeck coefficient.", "The values without an axis are for grains of all orientations side by side.", "While one sign of carrier conducts, the coefficient depends on how the relaxation time changes with energy, and not on its length. The second set of values has scattering in proportion to the density of states, which in doped crystals missed measurements by more, nearly always falling short, and sometimes had the wrong sign.", "Doping only moves the Fermi level in the static crystal's bands, which is crude at 10²¹ per cm³. Phonon drag and polarons are left out, and whether the crystal can be so doped or so heated isn't calculated.", "The remaining notes are on the crystal's structure and ground state.", "In a wide-gap oxide of Ti, V, Nb, Ta, Mo or W, the gap in r²SCAN+rVV10 is typically 0 to 15% below the measured edge of absorption, by our tests."], "caution": "Some of these results are doubtful; see the notes after them.", "structure": {"cell": {"a": 5.955, "c": 5.417}, "sites": [["Zr", "1a", 0, 0, 0], ["W", "2d", "1/3", "2/3", 0.3132], ["O", "2d", "1/3", "2/3", 0.631], ["O", "6i", 0.1675, 0.8325, 0.2133]], "relaxed_in": "r²SCAN+rVV10", "starting_structure": "a calculated one from the Alexandria database"}, "values": {"net_doping_per_cm3": [1e+18, 1e+19, 1e+20, 1e+21], "seebeck_coefficient_microvolt_per_K": {"300 K": [787, 588, 390, 196], "600 K": [848, 650, 452, 254], "900 K": [885, 687, 488, 290]}, "seebeck_coefficient_with_scattering_by_density_of_states_microvolt_per_K": {"300 K": [742, 544, 347, 163], "600 K": [822, 624, 426, 230], "900 K": [868, 669, 471, 274]}, "seebeck_coefficient_by_axis_microvolt_per_K": {"a": {"300 K": [786, 588, 390, 195], "600 K": [848, 649, 451, 253], "900 K": [887, 689, 490, 293]}, "c": {"300 K": [788, 590, 392, 198], "600 K": [850, 652, 453, 255], "900 K": [880, 681, 483, 284]}}, "conductivity_over_relaxation_time_1e18_per_ohm_m_s": {"300 K": [0.0069, 0.069, 0.68, 6.4], "600 K": [0.0049, 0.049, 0.48, 4.6], "900 K": [0.0037, 0.037, 0.37, 3.6]}, "conductivity_over_relaxation_time_by_axis_1e18_per_ohm_m_s": {"a": {"300 K": [0.0074, 0.074, 0.74, 6.9], "600 K": [0.0052, 0.052, 0.52, 5.0], "900 K": [0.004, 0.04, 0.4, 3.9]}, "c": {"300 K": [0.0057, 0.057, 0.57, 5.3], "600 K": [0.0041, 0.041, 0.41, 3.9], "900 K": [0.0032, 0.032, 0.32, 3.0]}}, "fermi_level_below_the_valence_band_top_eV": {"300 K": [-0.18, -0.12, -0.06, 0.01], "600 K": [-0.41, -0.29, -0.17, -0.05], "900 K": [-0.66, -0.48, -0.3, -0.12]}, "conductivity_mass_in_electron_masses": {"300 K": [4.1, 4.1, 4.1, 4.4], "600 K": [5.8, 5.8, 5.8, 6.1], "900 K": [7.5, 7.5, 7.6, 7.8]}, "seebeck_mass_in_electron_masses": {"300 K": [9.7, 9.7, 9.7, 9.3], "600 K": [7.8, 7.8, 7.8, 7.5], "900 K": [6.9, 6.9, 6.9, 6.8]}, "highest_power_factor_over_relaxation_time_1e10_W_per_m_K2_s": {"300 K": 24, "600 K": 30, "900 K": 30}, "doping_at_that_power_factor_per_cm3": {"300 K": 1e+21, "600 K": 1e+21, "900 K": 1e+21}, "seebeck_coefficient_at_that_power_factor_microvolt_per_K": {"300 K": 196, "600 K": 254, "900 K": 290}, "gap_of_these_bands_eV": 3.93}, "ground_state": {"method": "r²SCAN+rVV10", "program": "dft", "energy_above_hull_meV_per_atom": 82, "magnetic_order": "none"}, "notes_on_the_results": {"notes": ["The bands have a gap of 3.93 eV, against a gap of 4.02 eV without spin–orbit coupling.", "Within 0.3 eV of their top, the valence bands have maxima at Γ (one valley), at Γ (one valley, shared by 2 bands, 0.06 eV lower), at Γ (one valley, 0.13 eV lower), at L (3 valleys, 0.18 eV lower) and further off at other points. Valleys with a barrier of under 15 meV between them count as one.", "The highest power factor is sought among the dopings of 10¹⁷ to 10²¹ per cm³ that give the coefficient the carriers' own sign, and leave the Fermi level within 0.5 eV of the gap. At 300, 600 and 900 K it is still rising at one of those limits.", "The remaining notes are on the crystal's structure and ground state.", "The crystal's relaxation moved far from the starting structure.", "Another structure of this formula, one built by analogy with a form of ZrMo₂O₈, in space group C2/m, lies 20 meV per atom below the crystal."]}, "run_times": {"this_property": ["r²SCAN single point, 2 runs (11 atoms): 5 s (80 k-points) and 13 s (336 k-points) on 4 vCPUs (AMD EPYC).", "r²SCAN single point with band energies, 2 runs (11 atoms, 80 k-points): 7 s (bands at 15 k-points) and 9 s (bands at 52 k-points) on 4 vCPUs (AMD EPYC).", "r²SCAN+SOC single point with band energies, 2 runs (11 atoms, 80 k-points): 8 s (bands at 42 k-points) and 14 s (bands at 81 k-points) on 16 vCPUs (AMD EPYC).", "BoltzTraP2, band interpolation and Boltzmann transport (11 atoms, 12 bands, 91 irreducible k-points): 5 s on 4 vCPUs (AMD EPYC).", "BoltzTraP2, band interpolation and search for valleys (11 atoms, 12 bands, 91 irreducible k-points): 2 s on 4 vCPUs (AMD EPYC).", "Together these used 8.6 vCPU-minutes."]}}